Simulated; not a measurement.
{"formula": "CsAgLaCl5", "space_group": "C2/c", "property": "band gap", "method": {"name": "HSE06, without phonons or spin–orbit coupling, but for the values that name the coupling", "program": "dft"}, "structure": {"cell": {"a": 8.737, "b": 12.562, "c": 10.223, "beta": 106.76}, "sites": [["Cs", "4e", 0, 0.3569, 0.25], ["Ag", "4e", 0, 0.6727, 0.25], ["La", "4a", 0, 0, 0], ["Cl", "4e", 0, 0.0872, 0.25], ["Cl", "8f", 0.1086, 0.1999, 0.5988], ["Cl", "8f", 0.1845, 0.4314, 0.9541]], "relaxed_in": "r²SCAN+rVV10", "starting_structure": "a calculated one from the Alexandria database"}, "values": {"band_gap_eV": 4.88, "gap_type": "direct", "valence_top_at": "Γ", "conduction_bottom_at": "Γ", "least_direct_gap_eV": 4.88, "band_gap_with_spin_orbit_eV": 4.78}, "ground_state": {"method": "r²SCAN+rVV10", "program": "dft", "energy_above_hull_meV_per_atom": 94, "band_gap_eV": 3.89, "magnetic_order": "none"}, "notes_on_the_results": {"notes": ["The gap with spin–orbit coupling is HSE06's, less the 0.10 eV that the coupling takes from the gap in r²SCAN on this structure."], "on_the_method": {"known_error": "In our tests on ten ionic halides to which it gave 4 to 6 eV, HSE06 was 1.1 to 2.6 eV narrower than the measured band gap."}}, "run_times": {"this_property": ["HSE06 single point with band energies (16 atoms, 12 k-points, bands at 6 k-points): 32 s on 16 vCPUs (Intel Xeon).", "r²SCAN single point (16 atoms, 18 k-points): 17 s on 4 vCPUs (Intel Xeon).", "r²SCAN single point (16 atoms, 84 k-points): 17 s on 16 vCPUs (Intel Xeon).", "r²SCAN single point with band energies (16 atoms, 18 k-points, bands at 54 k-points): 9 s on 16 vCPUs (AMD EPYC).", "r²SCAN single point with band energies (16 atoms, 18 k-points, bands at 5 k-points): 18 s on 4 vCPUs (Intel Xeon).", "r²SCAN+SOC single point with band energies (16 atoms, 18 k-points, with a search for the band edges over many further k-points): 28 s on 16 vCPUs (Intel Xeon).", "Together these used 25 vCPU-minutes.", "Of these, the runs added for a study of the band edges with spin–orbit coupling (methods run: r²SCAN, r²SCAN+SOC) used 17 vCPU-minutes.", "A calculation may also rest on runs that weren't added for it."]}}